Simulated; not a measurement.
{"formula": "Ca3Tl2Pb", "space_group": "Cmmm", "property": "electric field gradients and quadrupole couplings", "method": {"name": "r²SCAN", "program": "dft", "known_error": "In our tests on 74 crystals, 83 quadrupole couplings of various elements lay typically 10% from the measured ones, and within 25% four times in five, though small ones can be far off."}, "notes": ["The gradients are for atoms at rest. Vzz is the tensor's principal value of largest size. A coupling is the size of eQVzz/h, for the isotope's tabulated quadrupole moment Q (Stone, IAEA, INDC(NDS)-0833, 2021). A site's number counts its element's sites in the structure's order.", "Spin–orbit coupling is left out, which can move the gradients at and beside Tl and Pb. In our tests it moved some heavy elements' by next to nothing, and Bi's in Bi₂Se₃ by over half.", "We haven't compared a gradient at Tl and Pb with measurement, so the known error doesn't cover it."], "caution": "Some of these results are doubtful; see the notes after them.", "values": {"sites": {"Ca1": {"Vzz_1e21_V_per_m2": -0.84, "asymmetry": 0.26, "Vzz_axis": "along a", "isotope": "43Ca", "quadrupole_coupling_size_MHz": 0.826, "highest_NQR_line_MHz": 0.176}, "Ca2": {"Vzz_1e21_V_per_m2": -0.31, "asymmetry": 0.48, "Vzz_axis": "along b", "isotope": "43Ca", "quadrupole_coupling_size_MHz": 0.303, "highest_NQR_line_MHz": 0.063}, "Tl": {"Vzz_1e21_V_per_m2": 2.04, "asymmetry": 0.34}, "Pb": {"Vzz_1e21_V_per_m2": 21.4, "asymmetry": 0.07}}}, "structure": {"cell": {"a": 5.535, "b": 16.753, "c": 3.772}, "sites": [["Ca", "2a", 0, 0, 0], ["Ca", "4i", 0, 0.3349, 0], ["Tl", "4j", 0, 0.1735, 0.5], ["Pb", "2c", 0.5, 0, 0.5]], "relaxed_in": "r²SCAN", "starting_structure": "a calculated one from the Alexandria database"}, "ground_state": {"method": "r²SCAN", "program": "dft", "energy_above_hull_meV_per_atom": 4, "magnetic_order": "none"}, "notes_on_the_results": {"notes": ["At Ca1, a coarser mesh of k-points changes the gradient by 7%.", "At Ca2, a coarser mesh of k-points changes the gradient by 7%.", "At Tl and Pb, a coarser mesh of k-points may change the gradient by up to a quarter, or by 0.04 × 10²¹ V/m² where it is small."]}, "run_times": {"this_property": ["r²SCAN single point with electric field gradients (6 atoms, 2,304 k-points): 17 s on 16 vCPUs (Intel Xeon).", "r²SCAN single point with electric field gradients (6 atoms, 1,080 k-points): 25 s on 4 vCPUs (Intel Xeon).", "Together these used 6.2 vCPU-minutes."]}}